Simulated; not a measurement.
{"formula": "TaNbVRu", "space_group": "P4mm", "property": "optical response and colour of a metal", "method": {"name": "r²SCAN", "program": "dft", "known_error": "In our tests on 21 metals, its reflectance near 633 nm missed the measured one by 4 percentage points in the median, but by 19 to 28 in copper, TiN and AuAl₂, and in an earlier test by 38 in VN."}, "notes": ["The spectrum is that of independent particles, without local fields or spin–orbit coupling. The free electrons' damping isn't calculated, but taken as 0.1 eV. The transitions between bands are smeared by 0.1 eV, and their lifetimes, which would smooth peaks and dips, are left out.", "A reflectance is a flat surface's at normal incidence, and the colour is that of its mirror reflection in daylight. They and ε are means over polarisations. The film is free-standing and has that mean ε, and the sunlight is AM1.5G. The sphere is far smaller than the wavelength, and a value for a range is a mean over photon energy. The dip is the lowest clear local minimum from 390 to 750 nm, and its place is only rough.", "The lowest plasmon is taken as the first energy at which ε₁ rises through zero with an ε₂ under 2, or under 5 if that zero is sharp. The strongest peak of energy loss can lie far higher. Over 8 eV ε₁ often grazes zero, so the plasmon can be many eV wide, and another zero could have counted. Its energy hasn't been tested against measurement."], "values": {"unscreened_plasma_energy_of_free_electrons_eV": 5.18, "least_unscreened_plasma_energy_over_polarisations_eV": 4.39, "polarisation_of_plasmon_and_onset": "across c", "lowest_plasmon_eV": 10.9, "interband_onset_eV": null, "reflectance_percent": {"450 nm": 55, "550 nm": 53, "633 nm": 57, "650 nm": 58}, "permittivity_at_633_nm": {"ε1": 0.03, "ε2": 25}, "dip_in_reflectance": {"wavelength_nm": 520, "reflectance_percent": 52}, "interband_ε2": {"0.5 eV": 69, "0.75 eV": 62, "1 eV": 51, "1.25 eV": 42, "1.5 eV": 32, "2 eV": 24, "3 eV": 22, "5 eV": 17}, "colour_CIELAB": {"L*": 78, "a*": 3, "b*": 0, "C*": 3}, "sunlight_absorbed_by_an_opaque_piece_percent": 38, "daylight_through_a_10_nm_film_percent": 19, "width_of_hyperbolic_range_eV": 0.0, "absorption_of_a_small_sphere_in_water_um2_per_um3": {"400 to 700 nm": 10, "700 to 1350 nm": 3.9}, "mean_interband_ε2_from_800_to_2500_nm": 50}, "structure": {"cell": {"a": 3.135, "c": 6.357}, "sites": [["Ta", "1a", 0, 0, 0], ["Nb", "1a", 0, 0, 0.4923], ["V", "1b", 0.5, 0.5, 0.2469], ["Ru", "1b", 0.5, 0.5, 0.7484]], "relaxed_in": "r²SCAN", "starting_structure": "a calculated one from the Alexandria database"}, "ground_state": {"method": "r²SCAN", "program": "dft", "energy_above_hull_meV_per_atom": 16, "magnetic_order": "none"}, "notes_on_the_results": {"notes": ["The free electrons' plasma energy is 5.18 eV (5.5 across c and 4.4 along c). The plasmon is given for light polarised across c, where the crystal conducts best. That polarisation's ε₁ first rises through zero at 2.18 eV, but with an ε₂ of 22 that is too damped to count as a plasmon. The lowest zero that is sharp, or has little loss, is the plasmon at 10.90 eV.", "For light polarised across c, the ε₂ of the transitions between bands is already over 1 at 0.3 eV, the lowest energy that is looked at, so no onset is given. A clear window, in which it stays under 1 just above the plasmon, is looked for only where the plasmon lies under 5 eV.", "At 633 nm, by axis, ε is −0.95 + 25i across c and 2.0 + 24i along c. Depending on the polarisation, it reflects 58% across c and 55% along c, a contrast of 3 points.", "The absorption of a small sphere of it in water has no strong, clear peak between 0.5 and 5 eV, but rises to 31 μm² per μm³ by 5 eV. The sphere's plasmon needs ε₁ near −3.5 and a small ε₂.", "From 1.86 eV to 2.18 eV, ε₁ is negative for one polarisation and positive for another, and that is the widest of several such stretches. But to count as hyperbolic it has to be larger in size than ε₂ in both, and no such range is 0.05 eV wide. Within that stretch it comes nearest at 1.92 eV, where ε is −0.96 + 25i across c and 1.1 + 24i along c."]}, "run_times": {"this_property": ["r²SCAN single point with independent-particle optics (4 atoms, 968 k-points, 484-point k-mesh for the optics, 68 bands, k·p interpolation between the k-points): 42 s on 4 vCPUs (AMD EPYC)."]}}